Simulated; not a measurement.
{"formula": "V3Ru3Ir2", "space_group": "Pmmm", "property": "Mössbauer parameters", "of": {"nucleus": "193Ir"}, "method": {"name": "r²SCAN", "program": "dft", "known_error": "These runs use the DFT code's usual PAW data, as the ground state did."}, "notes": ["The hyperfine field rests on the calculated magnetic order, leaves out its orbital and dipolar parts, which can be as large, and isn't given as a value. It has hardly been tested at this nucleus, and may be several times off.", "Spin–orbit coupling is left out, which can move the gradients at and beside Ir. In our tests it moved some heavy elements' by next to nothing, and Bi's in Bi₂Se₃ by over half.", "The gradients are those of the magnetic state, whose order, uneven filling of the orbitals or slight distortion can give a site a gradient or an asymmetry that the structure's symmetry forbids."], "caution": "The crystal's structure or ground state is in some doubt; see the notes after the results.", "structure": {"cell": {"a": 3.656, "b": 3.814, "c": 7.817}, "sites": [["V", "1a", 0, 0, 0], ["V", "2r", 0, 0.5, 0.2656], ["Ru", "1c", 0, 0, 0.5], ["Ru", "1f", 0.5, 0.5, 0], ["Ru", "1h", 0.5, 0.5, 0.5], ["Ir", "2s", 0.5, 0, 0.2503]], "relaxed_in": "r²SCAN", "starting_structure": "a calculated one from the Alexandria database"}, "values": {"sites": {"Ir": {"isomer_shift_mm_per_s": 1.51, "quadrupole_splitting_mm_per_s": -1.0, "Vzz_1e21_V_per_m2": -6.05, "asymmetry": 0.68, "Vzz_axis": "along c", "contact_hyperfine_field_T": null}}}, "ground_state": {"method": "r²SCAN", "program": "dft", "energy_above_hull_meV_per_atom": 76, "magnetic_order": "antiferromagnetic", "kind_of_order_is_decided_in_this_method": false}, "notes_on_the_results": {"notes": ["The parameters are for atoms at rest. Velocities are for the γ ray of 73 keV. The splitting has the sign of eQVzz, for the ground level's tabulated quadrupole moment Q of +751 mb (Stone, IAEA, INDC(NDS)-0833, 2021).", "At Ir the calculation gives a contact hyperfine field of zero.", "By Löwdin's projections in the DFT code, Ir's d orbitals hold 7.90 electrons, and dxy + dx²−y² − (dxz + dyz)/2 − dz² is +0.03, with z along the axis of Vzz. These counts move charge from anions to cations, so they compare only between sites with like neighbours, and to about 0.03 electron. A positive imbalance makes Vzz more positive, but uneven p orbitals, which aren't counted, often outweigh it.", "The isomer shift is against Ir metal, from the density at the nucleus by a straight line that is fitted to the measured shifts of 7 sites. So few sites make the known error itself unsure, and five of them are complex ions, which we calculated in salts of our own choice.", "The remaining notes are on the crystal's structure and ground state.", "The magnetic order is undecided, since the lowest states are too close to rank with confidence. DFT often gives a metal weak moments that the real one lacks, so this one's may not be real."]}, "run_times": {"this_property": ["r²SCAN single point with electric field gradients (16 atoms, 864 k-points, spin-polarised): 3.8 min on 16 vCPUs (Intel Xeon).", "r²SCAN single point with electric field gradients on a coarser k-mesh as a check (16 atoms, 392 k-points, spin-polarised): 1.7 min on 16 vCPUs (Intel Xeon).", "r²SCAN single point (16 atoms, 400 k-points, spin-polarised): 50 s on 16 vCPUs (Intel Xeon).", "Together these used 1.7 vCPU-hours."]}}